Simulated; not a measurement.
{"formula": "Mg2Cd2Te3Se", "space_group": "C2", "property": "point defect", "of": {"defect": "interstitial H"}, "method": {"name": "r²SCAN+rVV10 supercell at one k-point, searched from several starting structures in PBEsol, corrected for its size, and set against HSE06's band edges", "program": "VASP 6.6.1, with our DFT code for the band edges and the permittivity, and pydefect 0.10.1 for the correction", "known_error": "Hydrogen's levels were 0.07 eV from measured ones on average in eight semiconductors; formation energies were 0.5 eV off for Schottky and Frenkel pairs, nearly all in halides, and a like calculation of neutral oxygen vacancies was 0.8 eV off."}, "notes": ["Charges from +1 to −1 were calculated, in a supercell of 48 atoms whose images lie 11.9 Å apart. There, at one mean-value k-point, away from Γ, VASP relaxed eleven defect structures with PBEsol, and then, with r²SCAN+rVV10, the best at each charge that the defect held. A relaxation stops, often at its first step in the second functional, once it is predicted to gain under 4 meV more in the first or 8 meV in the second, and that gain is counted. One that runs out of steps may have up to 50 meV left. The size correction (after Kumagai and Oba) uses a static permittivity of 8.5 to 8.6 by axis.", "H₂ is taken as no richer than at 1000 K and 1 bar, and all else is at 0 K.", "Only its likeliest places were calculated, so a lower one may have been missed. Only the nearest neighbours are listed, so longer bonds may be left out.", "The remaining notes are on the crystal's structure and ground state.", "The gap in r²SCAN+rVV10 is typically 20 to 30% too narrow, by our tests.", "With spin–orbit coupling a gap in r²SCAN+rVV10 is usually too narrow, so it needn't be nearer the real one than the gap without."], "structure": {"cell": {"a": 14.217, "b": 6.359, "c": 6.354, "beta": 116.51}, "sites": [["Mg", "4c", 0.1182, 0, 0.3837], ["Cd", "4c", 0.1219, 0.5252, 0.8632], ["Te", "2a", 0, 0.2572, 0], ["Te", "4c", 0.2498, 0.2652, 0.7406], ["Se", "2b", 0, 0.77, 0.5]], "relaxed_in": "r²SCAN+rVV10", "starting_structure": "a calculated one from the Open Quantum Materials Database"}, "values": {"host_band_gap_eV": 2.32, "stable_charges": [1, -1], "transition_levels": [{"charges": "+1/-1", "above_valence_band_eV": 1.28, "below_conduction_band_eV": 1.04}], "formation_energy_with_fermi_level_at_valence_band_top_eV": {"+1": 0.68, "-1": 3.23}, "formation_energy_with_fermi_level_in_mid_gap_eV": 1.84, "growth_for_these_energies": {"favours_the_defect": "most", "chemical_potentials_from_elements_at_0_K_eV": {"H": -0.71}, "in_equilibrium_with": ["H₂ gas at 1000 K and 1 bar"]}}, "ground_state": {"method": "r²SCAN+rVV10", "program": "our DFT code", "energy_above_hull_meV_per_atom": 42, "magnetic_order": "none"}, "notes_on_the_results": {"notes": ["Aligned by the mean electrostatic potential, HSE06's valence-band top lies 0.26 eV below r²SCAN+rVV10's, and its conduction-band bottom 0.12 eV above r²SCAN+rVV10's, whose gap is 1.95 eV with the supercell's settings. These values leave out spin–orbit coupling, which narrows the ground state's gap by 0.20 eV. Unless it is said below, a deep level stays put while those edges move, so its depth changes by that edge's shift.", "The level (+1/−1) takes more than one electron at once (negative U), and there the charge 0 lies 0.42 eV higher with its electron self-trapped (and its self-interaction taken out).", "At a charge of +1, it has 1 Se at 1.50 Å, and one Cd atom has moved 0.9 Å away from it. At a charge of −1, it has 2 Mg at 1.92 Å.", "The following capture's numbers are only for information, and aren't settled, since one of its two states is never stable. At a charge of 0 the defect can capture a hole from the valence-band top, which frees 1.70 eV. The atoms then move, by 6.4 amu^½ Å in mass-weighted distance, and give 0.92 eV to phonons, so the emission peaks at 0.78 eV. Of that relaxation, 0.08 eV is the correction for the cell's size, mostly for the ions' polarisation beyond it. The motion and its forces are only those within the cell. By the forces that set off that motion, the phonons' mean energy is 129 meV, and so the Huang–Rhys factor is 7.2. That makes the band 0.81 eV wide at half its height in the cold, and 0.82 eV at 300 K. The two states' parabolas cross 0.16 eV up, which is the classical barrier to capture without light. Any error in HSE06's gap passes into these energies. This capture is at the level (+1/0), 1.70 eV above the valence-band top and 0.63 eV below the conduction-band bottom. That isn't among the levels above, since the state at a charge of 0 misses being stable by 0.42 eV where it comes nearest. In that state the electron traps itself. 39% of its orbital is on one Se, with 20% on one Cd and 13% on one H nearby. The Se's bond to H, of 1.50 Å, lengthens by 0.30 Å, its 2 bonds to Mg, of 2.65 Å, shorten by 0.09 Å, and its bond to Cd, of 2.80 Å, shortens by 0.10 Å. The Se moves 0.18 Å relative to those neighbours.", "With the Fermi level at the valence-band top, the formation energy is 2.37 eV at a charge of 0. By these runs that charge is never stable."]}, "run_times": {"this_property": ["Our DFT code, r²SCAN single point, 2 runs (8 atoms): 16 s (32 k-points) and 25 s (147 k-points) on 4 vCPUs (Intel Xeon).", "Our DFT code, r²SCAN single point with band energies, 2 runs (8 atoms, 32 k-points): 8 s (bands at 5 k-points) and 28 s (bands at 85 k-points) on 4 vCPUs (Intel Xeon 6975P-C).", "Our DFT code, HSE06 single point (8 atoms, 32 k-points): 58 s on 16 vCPUs (AMD EPYC).", "Our DFT code, r²SCAN single point with band energies (8 atoms, 75 k-points, bands at 4 k-points): 17 s on 4 vCPUs (AMD EPYC).", "Our DFT code, r²SCAN DFPT Γ-point phonons, permittivity and Born charges with their ground state (8 atoms, 60 k-points, 6×6×6 k-mesh for the density and further k-points of its own for the field's response): 1.8 min on 16 vCPUs (AMD EPYC).", "pydefect, finite-size charge corrections, 15 runs: 2 to 4 s each on 4 vCPUs (AMD EPYC), summing to 44 s.", "Its runs, timed or not, include those on the perfect crystal, and any on an element, but not those behind its hull of competing phases."]}}